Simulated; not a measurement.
{"fragment": "AlCpI2", "formula": "AlC5H5I2", "abbreviations": {"Cp": "cyclopentadienyl, C5H5"}, "face": "γ-TiAl(110)", "about": "Part of a network of reactions for the thermal atomic layer deposition of TiAl on itself. The slab was cut from the crystal at rev-vdW-DF2's lattice (a = 2.808, c = 4.064 Å), and is 8.4 Å thick, with its lowest 57% of atoms held and Al outermost. Its indices are those of the usual four-atom cell, whose a is √2 times that one. In rev-vdW-DF2 it had the lowest surface energy, by only 1 to 3%, of 8 endings of 5 low-index faces that aren't polar, each in its smallest cell, at chemical potentials midway between those of the film's equilibria with its two neighbouring solids. In rev-vdW-DF2's tests of this slab with Cl, CO and an adatom, a finer k-mesh than the energies' moved an energy of adsorption by up to 0.02 eV (1.3%), a wider cell (where the site was the same) by 0.02 eV (1.4%), and more held layers by 0.09 eV (6.0%), where the percentages are of those energies' mean size. The film is taken to be this form of the crystal, though it may grow in another, or be amorphous. The clean slab has no moment in rev-vdW-DF2, but r²SCAN+rVV10 has a magnetic state that is 5 meV an atom lower, which isn't used.", "method": "Plane-wave PAW DFT. rev-vdW-DF2 made the structures and vibrations, from starts that learned potentials proposed, and r²SCAN+rVV10, optB88-vdW and RPBE are single points on those structures. optB88-vdW is close kin to rev-vdW-DF2, so their agreement shows little, and RPBE has no dispersion, so it binds large fragments too weakly. A star marks what is adsorbed. Each fragment is alone in its cell on a clean face, where a film that grows is crowded and rough. Energies are electronic, with no zero-point energy unless they say so. The slab is Al48Ti36, with its lowest 48 atoms held, in a cell of 1.37 nm² by 27.5 Å, with a dipole correction. Its k-mesh is 2×2 shifted for structures and 3×3 for energies, which are extrapolated from a Gaussian smearing of 0.2 eV. Each energy had a search for lower electronic states. rev-vdW-DF2's also tested for a magnet, and the other methods have spin only where it found one. Free molecules and solids were relaxed in rev-vdW-DF2 too, in cells and meshes of their own, and each method has one cutoff for them and the slab. Atoms count as bonded within 1.22 times the sum of their covalent radii plus 0.1 Å, and hollows of different stacking aren't told apart. Wavenumbers are with the slab held still, so by the reduced mass the stretch of a bond to one of its atoms is too low, by up to about half where that atom is much the lighter.", "search": "The learned potential PET-MAD relaxed 112 starts, which were made by docking it at random sites. It then tried 96 changes to the lowest. Another learned potential relaxed 144 more starts. DFT relaxed 6 of the proposed structures.", "known_errors": ["Against 9 binding energies of H, O and small molecules on Ru, Rh and Ir, derived from measurements, the mean absolute error was 0.33 eV (29% of the mean size) in rev-vdW-DF2, 0.49 (43%) in r²SCAN+rVV10, 0.33 (29%) in optB88-vdW and 0.29 (25%) in RPBE. In rev-vdW-DF2, all of them were too strong. RPBE's error is mostly that of NH₃ and two alkanes, which it binds too weakly or not at all. In rev-vdW-DF2, 7 differences between them of over 0.2 eV (0.61 on average) were 25% off, and 100% had the right sign. So rev-vdW-DF2 missed our pass mark (0.2 eV and 25%, with differences under 50% off and 85% right in sign). Trends between faces are barely tested. No measured case had a halogen, a precursor or a large ligand, or was on Mo or a compound.", "In all 26 whole reactions that were checked against tabulated enthalpies (of metal halides, carbonyls and RuO₄), all four methods put the way from the gaseous precursor to the film too far uphill, by a mean 1.6 to 1.9 eV a molecule (47% to 57% of the mean size). Their spread doesn't show this error, and how it's shared among the steps is unknown.", "A random 75 early fragments were searched again, about three times as hard and from another seed. In rev-vdW-DF2 that found a state over 0.1 eV lower (3% of a mean formation energy) in 6 of them, by at most 0.8 eV. The larger ones among them had had about 50 to 65 starts on PET-MAD, where later ones have 112."], "first_starts_that_became_something_else_on_PET-MAD": {"AlCpI* + I*": 39, "Al(Cp)* + 2 I*": 20, "Al(cyclo[CCHCHCHCH])I2* + H*": 4}, "adsorption_energy_eV": {"reaction": "AlCpI2(g) → AlCpI2*", "rev-vdW-DF2": -1.92, "r²SCAN+rVV10": -1.88, "optB88-vdW": -1.94, "RPBE": -0.57, "range": "1.37 eV, 87% of their mean size (0.06 eV without RPBE)", "signs": "agree"}, "formation_energy_eV": {"reaction": "Al(solid) + 5 CH4(g) + 2 HI(g) → AlCpI2* + 8.5 H2(g)", "rev-vdW-DF2": 1.96, "r²SCAN+rVV10": 2.56, "optB88-vdW": 1.74, "RPBE": 4.05, "range": "2.31 eV, 90% of their mean size (0.82 eV without RPBE)", "signs": "agree"}, "desorption": {"about": "Whole, by detailed balance with an ideal gas, assuming that every collision sticks with no barrier, on 15 sites a nm². It may react sooner. The adsorbate's atoms vibrate harmonically on a rigid slab, with imaginary modes and those under 50 cm⁻¹ raised to that, which understates the entropy of what is loosely bound.", "°C": [200, 300, 400], "rev-vdW-DF2_zero_point_change_on_adsorbing_eV": -0.04, "free_energy_of_adsorption_at_10_Pa_eV": {"rev-vdW-DF2": [-0.57, -0.3, -0.03], "r²SCAN+rVV10": [-0.53, -0.26, 0.02], "optB88-vdW": [-0.59, -0.32, -0.04], "RPBE": [0.78, 1.05, 1.32]}, "log10_rate_constant_per_s": {"rev-vdW-DF2": [-2.5, 1.0, 3.4], "r²SCAN+rVV10": [-2.0, 1.3, 3.7], "optB88-vdW": [-2.7, 0.8, 3.2], "RPBE": [11.9, 12.8, 13.5], "range": [14.6, 12.0, 10.3], "range_without_RPBE": [0.7, 0.5, 0.5]}}, "in_rev-vdW-DF2": {"bonded": "Al to 4 Al and 1 Ti; C to 1 Al; I to 1 Al (×2)", "bonds_to_the_slab_Å": {"Al1–Ti(s)": [2.68], "Al1–Al(s)": [2.75, 2.8, 3.02, 3.14], "C10–Al(s)": [2.52], "I12–Al(s)": [2.86], "I13–Al(s)": [2.89]}, "own_bonds_Å": {"C2–C4": 1.39, "Al1–C6": 2.24, "C4–C6": 1.46, "C6–C8": 1.43, "C2–C10": 1.44, "C8–C10": 1.4, "Al1–I12": 2.85, "Al1–I13": 2.81}, "bader_charge_e": -1.24, "bader_charges_e": {"Al1": 0.9, "C2": -0.09, "C4": -0.19, "C6": -0.43, "C8": -0.04, "C10": -0.23, "I12": -0.71, "I13": -0.7}, "work_function_eV": {"clean": 4.29, "with_it": 4.48}, "d_band_centre_of_the_bonded_atoms_when_clean_eV": 1.13, "largest_move_of_a_slab_atom_Å": 0.2, "wavenumbers_cm-1": "18 30 40 49 70 74 86 104 117 130 152 178 190 254 263 560 589 699 721 759 818 820 852 869 967 994 1036 1049 1100 1217 1313 1355 1395 1431 3040 3098 3116 3130 3133", "structure_Å": "Al1 0.00 0.00 1.43; C2 2.91 -2.61 2.50; H3 3.94 -2.91 2.30; C4 2.47 -1.30 2.66; H5 3.10 -0.41 2.76; C6 1.03 -1.34 2.90; H7 0.56 -0.65 3.61; C8 0.65 -2.72 2.87; H9 -0.36 -3.09 3.04; C10 1.79 -3.49 2.59; H11 1.83 -4.58 2.65; I12 1.19 2.17 2.83; I13 -2.39 -0.28 2.88; Ti(s) -0.06 0.39 -1.22; Al(s) -2.25 -1.00 0.08; Al(s) 2.17 -0.98 0.05; Al(s) -2.12 1.81 -0.01; Al(s) 2.00 1.83 0.11; Al(s) 1.96 -3.78 0.09"}, "doubts": ["Some of these results are doubtful; see the notes after them."], "notes_on_the_results": {"doubts": ["In DFT 2 of its 6 starts didn't stay whole, and the lowest of those became AlCpI* + I*, so this minimum may be a high and short-lived one, whose energy is no guide to how strongly the face binds it."]}, "run_times": ["a search for a fragment's poses with the learned potential PET-MAD (97 atoms): 912 s on 16 vCPUs (AMD EPYC).", "relaxations with a learned potential, and not DFT (97 atoms): 17 s on one shared H100.", "rev-vdW-DF2 relaxation of a slab, 7 runs (84 to 97 atoms): 24 to 641 s each on 16 vCPUs (AMD EPYC, Intel Xeon).", "rev-vdW-DF2 single point on a slab, with a search for lower electronic states, 3 runs (84 to 97 atoms): 22 to 365 s each on 16 vCPUs (AMD EPYC).", "r²SCAN+rVV10 single point on a slab, with a search for lower electronic states, 2 runs (84 to 97 atoms): 122 to 331 s each on 16 vCPUs (AMD EPYC, Intel Xeon).", "optB88-vdW single point on a slab, with a search for lower electronic states, 2 runs (84 to 97 atoms): 37 to 317 s each on 16 vCPUs (AMD EPYC, Intel Xeon).", "RPBE single point on a slab, with a search for lower electronic states, 2 runs (84 to 97 atoms): 27 to 229 s each on 16 vCPUs (AMD EPYC, Intel Xeon).", "rev-vdW-DF2 force constants of an adsorbate by finite differences in the DFT code, 3 runs (97 atoms): 619 to 1,814 s each on 16 vCPUs (Intel Xeon)."]}